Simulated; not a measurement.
{"material": "amorphous Y₀.₆Al₀.₄O₁.₀₉N₀.₂₇ on GaN", "family": "amorphous insulators on GaN and silicon carbide", "design": {"channel": "GaN", "host": "Y", "guest": "Al", "share": 0.4, "nitrogen": 0.2}, "what": "one cell of amorphous Y₀.₆Al₀.₄O₁.₀₉N₀.₂₇", "formula": "Al19Y28N13O51", "method": "Quenched from the melt with the learned potential PET-MAD, which also gave the vibrations, and relaxed with its cell in r²SCAN (our DFT code). The gap with vibrations is from one snapshot, so its difference from the gap at rest is noisy. A gap is at Γ. It passes over one filled level for every 20 anions, and up to as many empty ones that are spread over fewer than ten atoms. The optical permittivity is from r²SCAN in VASP.", "check_against_measurements": {"summary": "Barriers for holes were compared with 18 photoemission values from three groups, mostly of simple oxides on GaN. A change of insulator within one group's values was 0.63 eV off, against 1.03 eV for predicting no change, but among the metal oxides alone it was hardly better than predicting no change. Barriers for electrons failed the same check (1.6 eV off, no better than no change), and oxynitrides, the interface's own dipole and the other properties are unchecked.", "properties": {"barrier for holes": {"bar": "missed, with an error in a change of 0.63 eV, where 0.5 was allowed and predicting no change gives 1.03", "least_change_taken_as_resolved": "0.65 eV"}}, "failed": {"barrier for electrons": "an error in a change of 1.63 eV, against a bar of 0.50 and 1.60 for predicting no change"}}, "known_limit": "Against 12 measured cases on GaN and SiC, ten of this method's conduction edges were within about 0.8 eV, as often high as low. MgO's was about 3 eV too low, and that of an oxide of Al and Ti 1.5 eV too high. So a change in the barrier for electrons between insulators was no better than predicting none.", "caveats": ["By our own rule, a cell is partly crystallised if its cations' strongest Bragg peak is over half a perfect crystal's. Glassy ones have 0.15 to 0.4 of it, and some lie between.", "The hybrid's gaps of these glasses can miss those of real films by about 2 eV either way. Silica's is 9.9 eV against a measured 8.9 (Afanas'ev and Stesmans, 2000), and MgO's barriers on GaN are 2.3 eV for holes and 0.1 for electrons, against a measured 1.2 and 2.8 (Supardan and colleagues, 2019)."], "quench_ps": 14.1, "partly_crystallised": false, "density_g_cm3": 4.195, "optical_permittivity_zz": 3.763, "gap_ev": {"r2scan": 2.904, "hse06": 3.651, "dielectric_dependent_pbe0": 4.496, "dielectric_dependent_pbe0_with_vibrations": 4.453}, "cations": {"Al": {"anions_around": 4.053, "median_bond_angstrom": 1.801}, "Y": {"anions_around": 5.893, "median_bond_angstrom": 2.328}}, "largest_force_left_ev_angstrom": 0.035, "structure_from_learned_potential": {"lattice_angstrom": [[11.679, 0.0, 0.0], [0.0, 11.679, 0.0], [0.0, 0.0, 11.679]], "sites_fractional": [["O", 0.5061, 0.6985, 0.4082], ["O", 0.5893, 0.5723, 0.6553], ["O", 0.1236, 0.6084, 0.7806], ["Al", 0.1687, 0.0724, 0.519], ["O", 0.2106, 0.1634, 0.3998], ["Y", 0.4112, 0.936, 0.6628], ["Y", 0.9566, 0.1689, 0.6452], ["O", 0.9072, 0.9835, 0.9937], ["Y", 0.3146, 0.1059, 0.0194], ["Y", 0.4475, 0.5869, 0.0478], ["Y", 0.5869, 0.2856, 0.4124], ["O", 0.0267, 0.4993, 0.4638], ["N", 0.2634, 0.2292, 0.8628], ["N", 0.7537, 0.3699, 0.5668], ["O", 0.9542, 0.3276, 0.9961], ["Y", 0.6175, 0.5502, 0.287], ["Al", 0.697, 0.0116, 0.5228], ["Y", 0.6271, 0.7425, 0.5522], ["O", 0.0738, 0.8304, 0.5956], ["Y", 0.6546, 0.2006, 0.6862], ["O", 0.0416, 0.8449, 0.3599], ["Al", 0.6417, 0.0158, 0.2755], ["Al", 0.0501, 0.987, 0.0542], ["Al", 0.2759, 0.356, 0.9509], ["O", 0.7192, 0.8268, 0.9815], ["N", 0.5147, 0.9297, 0.2706], ["O", 0.9969, 0.1246, 0.8166], ["O", 0.2714, 0.051, 0.1969], ["Al", 0.2558, 0.8984, 0.1656], ["O", 0.3478, 0.897, 0.0423], ["N", 0.2948, 0.9697, 0.5124], ["O", 0.4847, 0.8417, 0.8749], ["Al", 0.4612, 0.7864, 0.2928], ["O", 0.7568, 0.2366, 0.0901], ["N", 0.7881, 0.4873, 0.8172], ["O", 0.4149, 0.2214, 0.4637], ["Y", 0.1526, 0.5365, 0.3341], ["N", 0.2376, 0.6216, 0.4829], ["Al", 0.2661, 0.554, 0.8384], ["N", 0.1165, 0.8497, 0.1079], ["O", 0.3072, 0.8161, 0.2824], ["Al", 0.8113, 0.8988, 0.0752], ["N", 0.4975, 0.4366, 0.1658], ["O", 0.2935, 0.2953, 0.0915], ["O", 0.5355, 0.4646, 0.453], ["Y", 0.3538, 0.2609, 0.6901], ["Y", 0.3865, 0.0543, 0.3602], ["Al", 0.1469, 0.1283, 0.8225], ["Al", 0.8954, 0.6429, 0.1382], ["O", 0.7567, 0.9957, 0.3807], ["O", 0.2794, 0.5493, 0.1476], ["O", 0.1511, 0.0408, 0.9533], ["Y", 0.5785, 0.4479, 0.8182], ["O", 0.9431, 0.6109, 0.9949], ["Al", 0.0249, 0.7924, 0.2242], ["Y", 0.8531, 0.1777, 0.9362], ["O", 0.1728, 0.4692, 0.9394], ["O", 0.524, 0.3349, 0.6793], ["Y", 0.9114, 0.1186, 0.3147], ["Y", 0.8656, 0.433, 0.4199], ["O", 0.7307, 0.5924, 0.4588], ["O", 0.7134, 0.9849, 0.147], ["Y", 0.8552, 0.3748, 0.1519], ["O", 0.1678, 0.1247, 0.6665], ["Y", 0.7822, 0.6647, 0.88], ["Al", 0.8312, 0.3917, 0.7026], ["O", 0.5748, 0.156, 0.2722], ["O", 0.8169, 0.2491, 0.7596], ["N", 0.963, 0.2994, 0.2917], ["O", 0.5176, 0.7128, 0.1676], ["O", 0.692, 0.0767, 0.8597], ["Y", 0.9861, 0.4609, 0.8766], ["O", 0.7788, 0.5596, 0.1711], ["Al", 0.6545, 0.49, 0.5484], ["Y", 0.1432, 0.2277, 0.2339], ["O", 0.458, 0.7468, 0.6615], ["O", 0.7149, 0.3814, 0.3015], ["Y", 0.0915, 0.7919, 0.7673], ["O", 0.5714, 0.6234, 0.8968], ["O", 0.0245, 0.0815, 0.1723], ["O", 0.5792, 0.9229, 0.554], ["Y", 0.1355, 0.4986, 0.6122], ["Y", 0.1407, 0.6376, 0.0545], ["O", 0.2633, 0.883, 0.7917], ["N", 0.2553, 0.3734, 0.3099], ["Al", 0.5442, 0.7291, 0.7896], ["N", 0.0114, 0.0745, 0.4799], ["Y", 0.2036, 0.8047, 0.4548], ["O", 0.6406, 0.147, 0.5156], ["O", 0.986, 0.3877, 0.6938], ["O", 0.5768, 0.2762, 0.9114], ["O", 0.3167, 0.5103, 0.705], ["O", 0.9145, 0.7888, 0.8136], ["Y", 0.7868, 0.9236, 0.7985], ["Al", 0.5538, 0.1279, 0.8869], ["Y", 0.5798, 0.2632, 0.1105], ["Al", 0.3428, 0.4129, 0.1909], ["O", 0.4789, 0.1031, 0.7545], ["Al", 0.3378, 0.828, 0.9073], ["O", 0.6823, 0.7732, 0.7422], ["Y", 0.406, 0.5788, 0.5535], ["O", 0.3861, 0.4572, 0.9123], ["O", 0.8803, 0.7966, 0.1631], ["O", 0.2401, 0.3465, 0.5665], ["Y", 0.936, 0.9078, 0.5049], ["Al", 0.2848, 0.2925, 0.4361], ["O", 0.2997, 0.6802, 0.9282], ["N", 0.0339, 0.6333, 0.2121], ["Y", 0.553, 0.8924, 0.0679], ["N", 0.813, 0.0072, 0.6281], ["O", 0.501, 0.0851, 0.0202]]}, "structure_after_r2scan": {"lattice_angstrom": [[11.577, 0.181, 0.024], [0.181, 11.661, 0.076], [0.024, 0.076, 11.731]], "sites_fractional": [["O", 0.5041, 0.6971, 0.4093], ["O", 0.5903, 0.5717, 0.6518], ["O", 0.1235, 0.6107, 0.7827], ["Al", 0.1695, 0.0729, 0.521], ["O", 0.2079, 0.165, 0.4021], ["Y", 0.4085, 0.9403, 0.6626], ["Y", 0.9589, 0.173, 0.6455], ["O", 0.9076, 0.985, 0.9959], ["Y", 0.3139, 0.1055, 0.0218], ["Y", 0.4487, 0.5853, 0.0482], ["Y", 0.5792, 0.2853, 0.4023], ["O", 0.0276, 0.4997, 0.4638], ["N", 0.2632, 0.2299, 0.8624], ["N", 0.7638, 0.3702, 0.5695], ["O", 0.9559, 0.323, 0.9994], ["Y", 0.6167, 0.551, 0.289], ["Al", 0.6939, 0.0133, 0.5184], ["Y", 0.6241, 0.7413, 0.5497], ["O", 0.073, 0.8273, 0.5969], ["Y", 0.6607, 0.2011, 0.6807], ["O", 0.0369, 0.8458, 0.3591], ["Al", 0.64, 0.0112, 0.2725], ["Al", 0.0494, 0.989, 0.0574], ["Al", 0.2815, 0.3551, 0.9499], ["O", 0.7194, 0.828, 0.9791], ["N", 0.5138, 0.9253, 0.2696], ["O", 0.9989, 0.1185, 0.813], ["O", 0.2695, 0.0499, 0.1989], ["Al", 0.2546, 0.8978, 0.1668], ["O", 0.3476, 0.8958, 0.0437], ["N", 0.2938, 0.966, 0.5108], ["O", 0.4828, 0.845, 0.8727], ["Al", 0.4597, 0.7837, 0.2919], ["O", 0.7548, 0.2351, 0.0901], ["N", 0.7902, 0.4883, 0.8205], ["O", 0.4133, 0.2171, 0.4678], ["Y", 0.1562, 0.5379, 0.3372], ["N", 0.2373, 0.6215, 0.4851], ["Al", 0.2663, 0.5552, 0.8402], ["N", 0.1163, 0.8496, 0.1093], ["O", 0.3052, 0.8112, 0.2818], ["Al", 0.8105, 0.8995, 0.072], ["N", 0.5013, 0.4331, 0.1672], ["O", 0.3026, 0.2939, 0.0903], ["O", 0.5359, 0.4631, 0.4536], ["Y", 0.3564, 0.2675, 0.6899], ["Y", 0.3864, 0.0522, 0.3614], ["Al", 0.15, 0.1269, 0.8223], ["Al", 0.8957, 0.6424, 0.142], ["O", 0.7558, 0.9935, 0.3777], ["O", 0.2813, 0.5485, 0.1455], ["O", 0.1498, 0.0473, 0.9594], ["Y", 0.581, 0.4485, 0.8165], ["O", 0.9416, 0.6067, 0.9994], ["Al", 0.023, 0.7931, 0.2244], ["Y", 0.8542, 0.176, 0.9362], ["O", 0.1753, 0.4701, 0.9424], ["O", 0.528, 0.3394, 0.6768], ["Y", 0.9101, 0.1202, 0.3176], ["Y", 0.8675, 0.435, 0.4182], ["O", 0.7285, 0.5902, 0.4565], ["O", 0.7085, 0.984, 0.1427], ["Y", 0.8505, 0.3726, 0.1519], ["O", 0.1723, 0.1276, 0.6659], ["Y", 0.7837, 0.6653, 0.8811], ["Al", 0.8358, 0.394, 0.7059], ["O", 0.5683, 0.1517, 0.2687], ["O", 0.8178, 0.2518, 0.763], ["N", 0.9633, 0.2984, 0.2916], ["O", 0.5183, 0.7076, 0.1691], ["O", 0.695, 0.0798, 0.8573], ["Y", 0.9894, 0.4567, 0.8811], ["O", 0.7808, 0.5596, 0.1783], ["Al", 0.6559, 0.4859, 0.5473], ["Y", 0.142, 0.2275, 0.2345], ["O", 0.4553, 0.7488, 0.6626], ["O", 0.7169, 0.379, 0.3051], ["Y", 0.0926, 0.7951, 0.7692], ["O", 0.5707, 0.6241, 0.8951], ["O", 0.0223, 0.0811, 0.1762], ["O", 0.5766, 0.9261, 0.5497], ["Y", 0.1342, 0.5034, 0.6138], ["Y", 0.14, 0.6381, 0.0551], ["O", 0.2587, 0.8935, 0.7954], ["N", 0.2579, 0.3712, 0.3084], ["Al", 0.5433, 0.7322, 0.7891], ["N", 0.0114, 0.0748, 0.4841], ["Y", 0.2021, 0.8055, 0.4541], ["O", 0.6468, 0.1539, 0.5082], ["O", 0.9916, 0.3869, 0.6996], ["O", 0.5721, 0.2762, 0.9094], ["O", 0.3164, 0.5057, 0.7081], ["O", 0.9147, 0.7888, 0.8141], ["Y", 0.7821, 0.9229, 0.794], ["Al", 0.5531, 0.1288, 0.8818], ["Y", 0.5747, 0.2565, 0.1045], ["Al", 0.3454, 0.4105, 0.1892], ["O", 0.4818, 0.1063, 0.7488], ["Al", 0.3357, 0.8315, 0.908], ["O", 0.6814, 0.7727, 0.7396], ["Y", 0.4061, 0.5755, 0.5568], ["O", 0.389, 0.4585, 0.9132], ["O", 0.8782, 0.7963, 0.1624], ["O", 0.2405, 0.3519, 0.5646], ["Y", 0.9352, 0.9099, 0.507], ["Al", 0.2822, 0.2911, 0.4373], ["O", 0.2979, 0.6837, 0.9262], ["N", 0.0361, 0.6341, 0.2139], ["Y", 0.5517, 0.8903, 0.0671], ["N", 0.8082, 0.0097, 0.6263], ["O", 0.5011, 0.0814, 0.0138]]}, "run_times": ["r²SCAN and HSE06 on the channel's crystal in our DFT code (4 atoms): 11 s on 16 vCPUs (Intel Xeon).", "melt, quench and vibrations of the glass with PET-MAD, 6 runs (111 atoms): 3,149 to 3,688 s each on 4 vCPUs (AMD EPYC).", "r²SCAN relaxation of the glass in our DFT code, 6 runs (111 atoms): 101 to 685 s each on 16 vCPUs (AMD EPYC, Intel Xeon).", "levels of the glass in our DFT code, once with HSE06 and twice with dielectric-dependent PBE0, 6 runs (111 atoms): 219 to 407 s each on 16 vCPUs (AMD EPYC, Intel Xeon).", "melt and quench of the insulator on the channel with PET-MAD, 10 runs (294 atoms): 663 to 2,223 s each on 16 vCPUs (AMD EPYC, Intel Xeon).", "r²SCAN relaxation of the stack in our DFT code, 10 runs (384 atoms): 368 to 1,001 s each on 16 vCPUs (AMD EPYC, Intel Xeon)."]}